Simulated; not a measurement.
{"formula": "Rh2CuZn", "space_group": "Cm", "property": "optical response and colour of a metal", "method": {"name": "r²SCAN", "program": "dft", "known_error": "In our tests on 21 metals, its reflectance near 633 nm missed the measured one by 4 percentage points in the median, but by 19 to 28 in copper, TiN and AuAl₂, and in an earlier test by 38 in VN."}, "notes": ["The spectrum is that of independent particles, without local fields or spin–orbit coupling. The free electrons' damping isn't calculated, but taken as 0.1 eV. The transitions between bands are smeared by 0.1 eV, and their lifetimes, which would smooth peaks and dips, are left out.", "A reflectance is a flat surface's at normal incidence, and the colour is that of its mirror reflection in daylight. They and ε are means over polarisations. The film is free-standing and has that mean ε, and the sunlight is AM1.5G. The sphere is far smaller than the wavelength, and a value for a range is a mean over photon energy.", "r²SCAN puts the filled d bands of Cu too high, so any transitions from them begin too low, in a true metal by some tenths of an eV.", "The lowest plasmon is taken as the first energy at which ε₁ rises through zero with an ε₂ under 2, or under 5 if that zero is sharp."], "structure": {"cell": {"a": 8.778, "b": 2.741, "c": 4.465, "beta": 101.64}, "sites": [["Rh", "2a", 0, 0, 0], ["Rh", "2a", 0.2529, 0, 0.769], ["Cu", "2a", 0.5015, 0, 0.5016], ["Zn", "2a", 0.7515, 0, 0.273]], "relaxed_in": "r²SCAN", "starting_structure": "a calculated one from the Alexandria database"}, "values": {"unscreened_plasma_energy_of_free_electrons_eV": 4.16, "least_unscreened_plasma_energy_over_polarisations_eV": 3.65, "polarisation_of_plasmon_and_onset": "in the direction in which the crystal conducts best", "lowest_plasmon_eV": null, "interband_onset_eV": null, "reflectance_percent": {"450 nm": 61, "550 nm": 64, "633 nm": 62, "650 nm": 62}, "permittivity_at_633_nm": {"ε1": -2.8, "ε2": 28}, "interband_ε2": {"0.5 eV": 125, "0.75 eV": 65, "1 eV": 42, "1.25 eV": 32, "1.5 eV": 29, "2 eV": 28, "3 eV": 15, "5 eV": 6.1}, "plasmonic_quality_−ε1/ε2_at_633_nm": 0.1, "colour_CIELAB": {"L*": 83, "a*": -2, "b*": 2, "C*": 3}, "sunlight_absorbed_by_an_opaque_piece_percent": 34, "daylight_through_a_10_nm_film_percent": 16, "width_of_hyperbolic_range_eV": 0.0, "absorption_of_a_small_sphere_in_water_um2_per_um3": {"400 to 700 nm": 13, "700 to 1350 nm": 4.2}, "mean_interband_ε2_from_800_to_2500_nm": 52}, "ground_state": {"method": "r²SCAN", "program": "dft", "energy_above_hull_meV_per_atom": 85, "magnetic_order": "none"}, "notes_on_the_results": {"notes": ["The free electrons' plasma energy is 4.16 eV (4.8 along b, 4.0 at 18° from c and 3.7 at 30° from a). The plasmon is given for light polarised in the direction in which the crystal conducts best. That polarisation's ε₁ first rises through zero at 5.80 eV, but with an ε₂ of 5.0 that is too damped to count as a plasmon. That polarisation has no plasmon up to 24 eV.", "For light polarised in the direction in which the crystal conducts best, the ε₂ of the transitions between bands is already over 1 at 0.3 eV, the lowest energy that is looked at, so no onset is given.", "At 633 nm, by axis, ε is −7.7 + 27i along c, −7.6 + 24i along b and 6.9 + 33i perpendicular to the bc plane. Depending on the polarisation, the reflectance runs from 59 to 64%, a contrast of 5 points.", "The absorption of a small sphere of it in water has no strong, clear peak between 0.5 and 5 eV, but rises to 86 μm² per μm³ by 5 eV. The sphere's plasmon needs ε₁ near −3.5 and a small ε₂.", "From 1.26 eV to 2.14 eV, ε₁ is negative for one polarisation and positive for another, and that is the widest of several such stretches. But to count as hyperbolic it has to be larger in size than ε₂ in both, and no such range is 0.05 eV wide. Within that stretch it comes nearest at 1.88 eV, where ε is −6.8 + 25i along b and 7.4 + 31i perpendicular to the bc plane."]}, "run_times": {"this_property": ["r²SCAN single point with independent-particle optics (4 atoms, 1,152 k-points, 576-point k-mesh for the optics, 62 bands, k·p interpolation between the k-points): 2.1 min on 4 vCPUs (Intel Xeon)."]}}